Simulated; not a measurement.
{"material": "amorphous Hf₇₈Sc₁₄Ta₈ oxide", "family": "amorphous high-κ oxides", "design": {"base": "Hf", "second": "Sc", "second_percent": 14, "third": "Ta", "third_percent": 8, "fourth": null, "fourth_percent": 0, "nitrogen": 0}, "nominal_atomic_percent": {"Hf": 26.26, "O": 66.33, "Sc": 4.71, "Ta": 2.69}, "method": "One cell of this glass, which learned potentials quenched from the melt and DFT then relaxed. One cell's values scatter about the glass's. Springs kept the hot anions from pairing. So fast a quench leaves more disorder than a real glass has, and the composition may really crystallise or unmix. VASP then calculated the cells in r²SCAN+rVV10 at one k-point, without spin. A cell counts as relaxed if no force is over 0.15 eV/Å. A learned potential proposes how the ions follow a strain or a field, and directions in which it slides are pinned. That can leave one cell's modulus a fifth too high. The moduli are Voigt's averages, an upper bound. Neighbours are counted within 1.32 times the cation's usual distance to its three nearest anions, and their means are over the cations. The mean bond length averages each kind of bond's median. The formation energy is from the elements' crystals and molecules, whose runs had their own cutoff and k-meshes, with no correction. The electrons' responses are plain r²SCAN's. The spectrum is of independent electrons on a finer mesh, with the empty bands raised by HSE06's shift. Tauc's line is fitted where α is 30,000 to 200,000 per cm, and no gap is given where it ends well below the cells' lowest transitions. The index is at 633 nm, from ε∞ in a finite field, with that spectrum's dispersion.", "check_against_measurements": {"summary": "Against measurements on dense films and bulk glasses of oxides and oxynitrides, this method's mean error, and its root-mean-square error in a change, were: density 1% low and 5% (45 cases); Young's modulus 18% low and 21% (29 cases); index 1% high and 3% (34 cases); dielectric constant κ 3% low and 37% (76 cases); Tauc gap 13% low and 23% (31 cases, and 1 with no value). Over amorphous materials of all sorts, they were 1% high and 2% for 50 bond lengths, and 1% high and 13% for 53 coordination numbers. No formation energy or thermal conductivity was compared.", "properties": {"density": {"bar": "met", "least_change_taken_as_resolved": "12%"}, "Young's modulus": {"bar": "missed, with an error in a change of 21% (23% among films), against a bar of 11% and 64% for predicting no change", "least_change_taken_as_resolved": "26%"}, "refractive index": {"bar": "missed, with an error in a change of 4.1% among films, against a bar of 3.5% and 19% for predicting no change", "least_change_taken_as_resolved": "7%"}, "dielectric constant κ": {"bar": "missed, with an error in a change of 37% (45% among films), against a bar of 15% and 90% for predicting no change", "least_change_taken_as_resolved": "57%"}, "Tauc gap": {"bar": "missed, with an error in a change of 23%, against a bar of 9% and 39% for predicting no change", "least_change_taken_as_resolved": "26%"}, "mean bond length": {"bar": "missed, with an error in a change of 2.7% among films, against a bar of 2% and 22% for predicting no change", "least_change_taken_as_resolved": "4%"}, "mean coordination number": {"bar": "missed, with an error in a change of 13% (15% among films), against a bar of 10% and 69% for predicting no change", "least_change_taken_as_resolved": "17%"}}}, "atoms_in_the_cell": {"Hf": 27, "O": 69, "Sc": 5, "Ta": 3}, "density_g_per_cm3": 8.701, "youngs_modulus_gpa": 151.696, "mean_coordination": 6.286, "mean_bond_length_angstrom": 2.099, "formation_energy_ev_per_atom": -3.683, "static_dielectric_constant": 22.51, "refractive_index": 2.106, "tauc_gap_ev": 5.387, "bulk_modulus_gpa": 132.202, "shear_modulus_gpa": 57.954, "electronic_dielectric_constant": 4.299, "hse06_gap_between_levels_at_gamma_ev": 5.394, "failures": [], "structure_from_the_learned_potential": {"cubic_cell_side_angstrom": 10.879, "positions_angstrom": {"Hf": [[3.518, 7.274, 0.239], [6.555, 10.253, 7.335], [9.16, 0.989, 4.574], [2.518, 1.845, 0.059], [9.348, 8.841, 6.472], [7.821, 5.897, 6.393], [4.766, 6.775, 3.296], [5.21, 4.378, 0.508], [3.655, 9.996, 2.4], [8.144, 6.382, 1.49], [10.422, 4.84, 3.807], [1.344, 6.099, 6.286], [7.294, 4.037, 3.67], [6.204, 6.863, 9.268], [9.587, 0.904, 0.353], [9.5, 2.609, 8.14], [8.938, 8.972, 9.862], [4.102, 10.047, 9.701], [0.983, 2.68, 5.694], [1.596, 0.45, 7.82], [4.271, 0.597, 5.378], [2.892, 4.612, 8.517], [10.03, 5.974, 8.843], [3.863, 8.259, 6.902], [1.077, 7.078, 2.344], [6.548, 9.646, 1.119], [1.108, 9.647, 4.91]], "O": [[7.77, 2.18, 3.936], [5.458, 8.598, 2.604], [8.689, 5.316, 4.639], [5.558, 8.566, 8.173], [6.104, 5.909, 7.543], [4.602, 3.578, 7.87], [2.976, 9.283, 0.525], [10.384, 3.93, 9.587], [3.814, 1.313, 9.446], [2.559, 1.35, 6.209], [3.908, 5.035, 4.111], [7.499, 2.272, 8.29], [6.715, 6.21, 2.903], [7.96, 10.64, 0.018], [1.083, 5.685, 8.298], [6.731, 5.671, 0.071], [9.908, 0.541, 2.474], [2.294, 3.575, 10.025], [9.677, 2.03, 6.209], [3.632, 3.034, 1.328], [8.802, 2.713, 0.541], [5.923, 0.095, 9.109], [1.776, 0.011, 9.808], [1.042, 6.252, 4.18], [5.334, 8.303, 10.682], [5.203, 10.869, 3.604], [3.348, 10.193, 7.591], [4.124, 5.801, 1.53], [7.883, 8.132, 0.499], [10.143, 6.987, 6.74], [9.958, 1.016, 9.301], [8.888, 4.734, 7.683], [7.78, 9.766, 2.757], [0.485, 2.267, 0.793], [2.44, 0.706, 1.863], [9.842, 7.24, 2.383], [10.367, 9.683, 0.385], [3.014, 8.252, 9.186], [1.506, 7.084, 0.361], [2.121, 2.881, 3.799], [8.426, 9.748, 8.067], [10.462, 2.865, 3.826], [6.467, 4.633, 5.402], [1.983, 8.101, 5.975], [4.926, 10.738, 0.807], [4.752, 7.187, 5.251], [3.38, 6.31, 7.263], [10.58, 8.039, 9.224], [7.677, 7.902, 5.85], [0.783, 2.31, 7.714], [5.837, 2.879, 10.323], [0.53, 0.751, 4.67], [4.702, 2.419, 4.542], [8.856, 4.562, 2.225], [0.871, 9.026, 2.933], [0.345, 10.054, 6.9], [4.287, 5.706, 9.818], [7.824, 10.598, 5.626], [9.906, 9.448, 4.632], [8.156, 7.18, 8.858], [0.118, 4.524, 5.75], [5.757, 3.775, 2.392], [0.508, 4.926, 1.907], [2.478, 4.248, 6.428], [9.535, 5.792, 0.005], [5.588, 1.135, 6.828], [3.082, 7.79, 2.548], [2.914, 10.224, 4.332], [5.223, 9.639, 5.889]], "Sc": [[0.838, 1.545, 2.787], [9.749, 9.323, 2.484], [6.533, 9.429, 4.296], [4.64, 5.043, 6.155], [1.206, 8.922, 10.257]], "Ta": [[3.858, 3.375, 3.245], [5.645, 2.096, 8.635], [10.176, 4.003, 0.612]]}}, "structure_relaxed_by_dft": {"cubic_cell_side_angstrom": 10.849, "positions_angstrom": {"Hf": [[3.503, 7.254, 0.234], [6.548, 10.216, 7.31], [9.136, 0.982, 4.542], [2.519, 1.814, 0.056], [9.343, 8.842, 6.471], [7.808, 5.902, 6.367], [4.748, 6.752, 3.283], [5.156, 4.347, 0.48], [3.633, 9.966, 2.386], [8.109, 6.35, 1.478], [10.386, 4.834, 3.792], [1.341, 6.082, 6.261], [7.268, 4.025, 3.661], [6.166, 6.831, 9.246], [9.572, 0.904, 0.34], [9.481, 2.62, 8.103], [8.902, 8.942, 9.856], [4.113, 9.994, 9.648], [0.979, 2.677, 5.672], [1.6, 0.467, 7.808], [4.264, 0.601, 5.354], [2.858, 4.593, 8.486], [9.999, 5.962, 8.819], [3.851, 8.225, 6.862], [1.08, 7.056, 2.338], [6.521, 9.654, 1.135], [1.105, 9.629, 4.889]], "O": [[7.74, 2.168, 3.92], [5.439, 8.583, 2.598], [8.657, 5.322, 4.619], [5.517, 8.547, 8.169], [6.086, 5.899, 7.514], [4.59, 3.573, 7.855], [2.968, 9.256, 0.509], [10.381, 3.933, 9.547], [3.788, 1.298, 9.376], [2.548, 1.347, 6.184], [3.89, 5.034, 4.118], [7.489, 2.259, 8.258], [6.696, 6.203, 2.909], [7.943, 10.61, 0.018], [1.082, 5.675, 8.273], [6.698, 5.64, 0.077], [9.881, 0.539, 2.459], [2.336, 3.574, 10.04], [9.665, 2.017, 6.187], [3.639, 2.989, 1.329], [8.775, 2.707, 0.526], [5.92, 0.087, 9.089], [1.753, 0.02, 9.791], [1.057, 6.228, 4.165], [5.325, 8.28, 10.667], [5.194, 0.002, 3.58], [3.324, 10.153, 7.564], [4.077, 5.762, 1.532], [7.863, 8.127, 0.554], [10.084, 6.959, 6.721], [9.94, 1.014, 9.257], [8.856, 4.722, 7.664], [7.761, 9.769, 2.777], [0.488, 2.251, 0.77], [2.423, 0.699, 1.864], [9.822, 7.197, 2.393], [10.346, 9.653, 0.388], [3.009, 8.212, 9.158], [1.492, 7.069, 0.355], [2.108, 2.888, 3.788], [8.399, 9.713, 8.063], [10.42, 2.852, 3.812], [6.462, 4.608, 5.398], [1.967, 8.077, 5.962], [4.892, 10.729, 0.794], [4.765, 7.198, 5.222], [3.38, 6.277, 7.224], [10.547, 8.029, 9.174], [7.641, 7.911, 5.868], [0.796, 2.331, 7.701], [5.835, 2.829, 10.32], [0.535, 0.747, 4.643], [4.689, 2.443, 4.559], [8.831, 4.542, 2.222], [0.879, 9.009, 2.915], [0.343, 10.034, 6.88], [4.276, 5.686, 9.785], [7.818, 10.566, 5.623], [9.879, 9.413, 4.61], [8.123, 7.157, 8.878], [0.106, 4.517, 5.73], [5.736, 3.793, 2.378], [0.518, 4.91, 1.895], [2.46, 4.226, 6.409], [9.508, 5.784, 0.005], [5.574, 1.126, 6.809], [3.077, 7.775, 2.528], [2.92, 10.181, 4.324], [5.205, 9.622, 5.873]], "Sc": [[0.831, 1.551, 2.772], [9.714, 9.283, 2.471], [6.516, 9.369, 4.296], [4.64, 4.976, 6.149], [1.2, 8.899, 10.22]], "Ta": [[3.854, 3.379, 3.235], [5.632, 2.081, 8.615], [10.155, 3.991, 0.6]]}}, "run_times": ["melt and quench on the learned potential PET-MAD-S 1.6 (with VASP's single points, to correct its pressure), 6 runs (98 to 104 atoms): 6,521 to 13,889 s each on 4 vCPUs (AMD EPYC).", "r²SCAN+rVV10 relaxation in VASP, 6 runs (98 to 104 atoms): 309 to 1,359 s each on 16 vCPUs (AMD EPYC, Intel Xeon).", "r²SCAN response to a field in VASP, 4 runs (98 to 104 atoms): 1,130 to 2,199 s each on 16 vCPUs (AMD EPYC).", "r²SCAN+rVV10 force constants in VASP, 4 runs (98 to 104 atoms): 364 to 1,243 s each on 16 vCPUs (AMD EPYC).", "r²SCAN+rVV10 elastic constants in VASP, 5 runs (98 to 104 atoms): 1,019 to 3,002 s each on 16 vCPUs (AMD EPYC, Intel Xeon).", "HSE06 levels in VASP, 4 runs (98 to 104 atoms): 345 to 576 s each on 16 vCPUs (AMD EPYC, Intel Xeon).", "r²SCAN optical spectrum in VASP, 4 runs (98 to 104 atoms): 487 to 1,086 s each on 16 vCPUs (AMD EPYC, Intel Xeon).", "r²SCAN+rVV10 elastic constants in VASP, with no result: 839 s on 16 vCPUs (AMD EPYC)."]}